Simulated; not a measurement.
{"formula": "PtP2O6", "space_group": "Pmna", "property": "point defect", "of": {"defect": "F on O's site", "site": ["O", "8i", 0.114, 0.264, 0.8277]}, "method": {"name": "r²SCAN supercell at one k-point, searched from several starting structures in PBEsol, corrected for its size, and set against HSE06's band edges", "program": "VASP 6.6.1, with our DFT code for the band edges and the permittivity, and pydefect 0.10.1 for the correction"}, "notes": ["Charges from +1 to −1 were calculated, in a supercell of 90 atoms whose images lie 9.7 Å apart. There, at one mean-value k-point, away from Γ, VASP relaxed twelve defect structures with PBEsol, and then, with r²SCAN, the best at each charge that the defect held. A relaxation stops, often at its first step in the second functional, once it is predicted to gain under 4 meV more in the first or 8 meV in the second, and that gain is counted. One that runs out of steps may have up to 50 meV left. The size correction (after Kumagai and Oba) uses a static permittivity of 4.2 to 5.4 by axis. Of two sites it is on the one that is lowest at a charge of +1, by 0.72 eV in PBEsol. Its other charges were started only there, and on another site its levels may differ.", "Only the nearest neighbours are listed, so longer bonds may be left out. In such a compound of Pt, HSE06's gap may be too wide as well as too narrow, and the levels' depths err with it. The edges' error also passes into the formation energies of charged states, and of those with a shallow or localised carrier.", "The remaining notes are on the crystal's structure and ground state.", "In our tests on compounds of Rh, Ir, Pd, Pt or Au with oxygen or a halogen, the gap in r²SCAN was typically 30 to 50% narrower than HSE06's, which may itself be too wide.", "With spin–orbit coupling a gap in r²SCAN is usually too narrow, so it needn't be nearer the real one than the gap without."], "values": {"host_band_gap_eV": 4.39, "stable_charges": [1, -1], "transition_levels": [{"charges": "+1/-1", "above_valence_band_eV": 1.45, "below_conduction_band_eV": 2.94}], "formation_energy_with_fermi_level_at_valence_band_top_eV": {"+1": 0.97, "0": 2.93, "-1": 3.87}, "formation_energy_with_fermi_level_in_mid_gap_eV": 1.67, "growth_for_these_energies": {"favours_the_defect": "most", "chemical_potentials_from_elements_at_0_K_eV": {"F": -2.72, "O": -1.56}, "in_equilibrium_with": ["elemental Pt", "solid P₂O₅ from the Materials Project", "solid P₂O₃F₄ from the Materials Project"]}}, "structure": {"cell": {"a": 12.47, "b": 4.584, "c": 4.286}, "sites": [["Pt", "2a", 0, 0, 0], ["P", "4f", 0.1723, 0.5, 0], ["O", "4g", 0.25, 0.3531, 0.25], ["O", "8i", 0.114, 0.264, 0.8277]], "relaxed_in": "r²SCAN", "starting_structure": "a guess, made by putting other elements into another crystal's structure, and relaxing or resizing it with learned potentials"}, "ground_state": {"method": "r²SCAN", "program": "our DFT code", "energy_above_hull_meV_per_atom": 0, "magnetic_order": "none"}, "notes_on_the_results": {"notes": ["Aligned by the mean electrostatic potential, HSE06's valence-band top lies 0.82 eV below r²SCAN's, and its conduction-band bottom 0.76 eV above r²SCAN's, whose gap is 2.81 eV with the supercell's settings. These values leave out spin–orbit coupling, which narrows the ground state's gap by 0.22 eV. Unless it is said below, a deep level stays put while those edges move, so its depth changes by that edge's shift.", "The level (+1/−1) takes more than one electron at once (negative U), and there the charge 0 lies 0.52 eV higher.", "At a charge of +1, it has 1 P at 1.59 Å and 1 Pt at 2.18 Å, where O had 1 P at 1.50 Å and 1 Pt at 2.01 Å. At a charge of −1, it has 1 P at 1.65 Å, where O had 1 P at 1.50 Å and 1 Pt at 2.01 Å (of which 1 Pt is now 2.73 Å away), and lies 1.5 Å off the site.", "F₂ and O₂ are taken as no richer than at 1000 K and 1 bar, and all else is at 0 K. With the Fermi level less than 0.52 eV below the conduction-band bottom its energy is below zero, so it would form until it had pushed the Fermi level back."], "on_the_method": {"known_error": "Twenty donors' levels were 0.15 eV from measured ones on average, but the seven deeper than 0.1 eV were 0.4 off and the worst 1.4; formation energies were 0.5 eV off for Schottky and Frenkel pairs, nearly all in halides, and a like calculation of neutral oxygen vacancies was 0.8 eV off."}}, "run_times": {"this_property": ["Our DFT code, r²SCAN single point (18 atoms, 40 k-points): 14 s on 4 vCPUs (Intel Xeon).", "Our DFT code, HSE06 single point with band energies (18 atoms, 36 k-points, bands at 6 k-points): 83 s on 16 vCPUs (AMD EPYC).", "Our DFT code, r²SCAN single point with band energies (18 atoms, 96 k-points, bands at 4 k-points): 17 s on 4 vCPUs (Intel Xeon).", "Our DFT code, r²SCAN DFPT Γ-point phonons, permittivity and Born charges with their ground state (18 atoms, 40 k-points, further k-points of its own for the field's response): 38 s on 16 vCPUs (AMD EPYC).", "pydefect, finite-size charge corrections, 11 runs: 2 to 3 s each on 4 vCPUs (AMD EPYC), summing to 24 s.", "Its runs, timed or not, include those on the perfect crystal, and any on an element, but not those behind its hull of competing phases."]}}